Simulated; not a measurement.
{"formula": "SrCu2GeSe4", "space_group": "I222", "property": "dielectric response", "method": {"name": "r²SCAN perturbation theory, at 0 K", "program": "dft", "known_error": "In our tests against measurements, in r²SCAN, electronic permittivities were typically 5% off (81 crystals)."}, "notes": ["The remaining notes are on the crystal's structure and ground state.", "r²SCAN puts Cu's and Ag's filled d levels too high, so such a compound's gap is typically 0.6 to 1.1 eV too narrow, and can close."], "caution": "Some of these results are doubtful; see the notes after them.", "structure": {"cell": {"a": 6.567, "b": 7.32, "c": 8.049}, "sites": [["Sr", "2a", 0, 0, 0], ["Cu", "4j", 0, 0.5, 0.1637], ["Ge", "2c", 0, 0, 0.5], ["Se", "8k", 0.2125, 0.1836, 0.6707]], "relaxed_in": "r²SCAN", "starting_structure": "a calculated one from the Alexandria database"}, "values": {"static_permittivity": null, "electronic_permittivity": null, "ionic_permittivity": null, "refractive_index": null, "principal_refractive_indices": null, "birefringence": null, "reflectance_below_the_gap": null, "electronic_polarisability_Å3_per_formula_unit": null, "static_permittivity_tensor": null, "electronic_permittivity_tensor": null, "born_charges_e": null, "infrared_active_frequencies_cm-1": null, "permittivity_that_each_adds": null, "other_optical_frequencies_cm-1": null, "highest_polar_longitudinal_frequency_cm-1": null}, "ground_state": {"method": "r²SCAN", "program": "dft", "energy_above_hull_meV_per_atom": 58, "magnetic_order": "none"}, "notes_on_the_results": {"notes": ["The numbers that follow are only as calculated, and are too unsure to count as results. In r²SCAN the gap is only 0.10 eV, just under our limit of 0.1 eV, below which the response to a field may not be converged.", "Electronic permittivity ε∞, with the ions held: 9.08 along a, 7.34 along b and 8.29 along c, with a mean of 8.24. Well below the gap and above the vibrations, the mean gives a refractive index of 2.870, and the birefringence is 0.304. The least direct gap is only 0.10 eV in r²SCAN, whose gaps are usually too narrow, so the electronic permittivity and the figures that grow with it may be too large. In our tests r²SCAN's ε∞ was 7% above measurement in GaAs, but 29% in Cu₂O, whose band edge has d states.", "Born charges in e, as means over directions: Sr +2.72 (principal values +2.20, +2.93 and +3.02), Cu +0.88 (principal values +0.67, +0.71 and +1.26), Ge +2.58 (principal values +2.07, +2.69 and +2.97), Se −1.76 (principal values −2.16, −1.92 and −1.22).", "The static permittivity is too unsure to count as a result. A vibration at Γ is imaginary, at 37i cm⁻¹, so in r²SCAN the crystal would distort, unless zero-point motion or heat holds it. The ions' response holds only at a minimum. Moving the atoms along the vibration at 37i cm⁻¹ would lower the space group to C2. From the electrons and the real vibrations alone, the static permittivity would be 12.7 along a, 13.1 along b and 13.3 along c, with a mean of 13.0. That leaves out a polar vibration that came out imaginary or at zero, so a real crystal's value may be far higher for a field along that vibration's dipole.", "Optical vibrations at Γ, without the longitudinal shift, run from 37i to 274 cm⁻¹, and number 21. Other imaginary ones lie at 24i cm⁻¹. The lowest optical vibration's kinetic energy is 93% Cu, and the highest one's 59% Ge and 41% Se. With the field that a long polar wave brings, the highest frequency in any direction is 283 cm⁻¹.", "The remaining notes are on the crystal's structure and ground state.", "Another structure of this formula, one from the Materials Project in space group Ama2, lies 47 meV per atom below the crystal."]}, "run_times": {"this_property": ["r²SCAN DFPT Γ-point phonons, permittivity and Born charges with their ground state (8 atoms, 6×6×6 k-mesh, further k-points of its own for the field's response): 74 s on 16 vCPUs (AMD EPYC).", "r²SCAN DFPT Γ-point phonons with their ground state (8 atoms, 768 k-points): 1.8 min on 16 vCPUs (AMD EPYC).", "Together these used 48 vCPU-minutes."]}}